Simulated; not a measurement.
{"formula": "LaIr2Si2", "space_group": "P4/nmm", "property": "relaxed structure and formation energy", "method": {"name": "r²SCAN", "program": "dft", "known_error": "On alloys and other crystals with few anions or none in our tests, it missed measured formation enthalpies by 0.05 eV per atom and volumes by 1.5% on average. Its competing phases and elements may have used one too. Put on one zero, their energies agreed within 0.13 meV per atom in nine of ten, but about one magnetic run in fifty ended in another state."}, "notes": ["A learned potential took the relaxation's first steps, and DFT finished it. No distortion of lower symmetry was looked for, except any that an order of spins or orbitals brings, so the crystal may be unstable against one.", "The values with spin–orbit coupling rest on a further run, with no atom moved. All the others leave it out.", "The hull is built from a list of measured and predicted phases of these elements, in the same method. Most of those were relaxed by a learned potential and then loosely by DFT, which in a few left the potential's cell as it was.", "In our tests the cohesive energies of 22 transition metals missed by 0.4 eV per atom on average, and a compound carries its elements' errors in proportion.", "The states at the Fermi level are averaged over about 0.1 eV.", "A label such as Ir1 counts that element's sites, in the structure's order.", "The formation energy is relative to double hcp La, fcc Ir and diamond Si.", "A real form can lie above another if it is made at high pressure or temperature. DFT can also misrank two forms, as r²SCAN puts rutile above anatase, and hcp Co above bcc."], "values": {"formation_energy_eV_per_atom": -1.102, "energy_above_hull_meV_per_atom": 22, "cohesive_energy_eV_per_atom": 6.61, "band_gap_eV": 0.0, "states_at_fermi_level_per_eV_per_atom": 0.54, "unenhanced_sommerfeld_coefficient_mJ_per_K2_per_mol_of_atoms": 1.26, "density_g_per_cm3": 10.93, "volume_Å3_per_atom": 17.6, "magnetic_order": "none", "formation_energy_with_spin_orbit_eV_per_atom": -1.096, "band_gap_with_spin_orbit_eV": 0.0, "states_at_fermi_level_with_spin_orbit_per_eV_per_atom": 0.47, "dimensions_of_bonding": 3, "is_polar": false, "nearest_neighbours_Å": {"Ir–Si": 2.45, "La–Ir": 3.19}, "neighbours": {"La": "8 Ir (4 at 3.19 and 4 at 3.31 Å) and 8 Si (4 at 3.21 and 4 at 3.24 Å) [1 more Si at 3.82 Å]", "Ir1": "4 Si at 2.45 Å, 4 Ir at 2.97 Å and 4 La at 3.31 Å", "Ir2": "5 Si (4 at 2.45 and 1 at 2.46 Å) and 4 La at 3.19 Å", "Si1": "4 Ir at 2.45 Å, 4 Si at 2.97 Å and 4 La at 3.21 Å", "Si2": "5 Ir (4 at 2.45 and 1 at 2.46 Å) and 4 La at 3.24 Å [1 more La at 3.82 Å]"}, "lowest_mixture_of_other_formulas": [{"formula": "LaIr3Si2", "space_group": "Imma", "share_of_atoms": 0.436, "formation_energy_eV_per_atom": -1.035, "structure_is_by_analogy": true}, {"formula": "La2Ir3Si5", "space_group": "Ibam", "share_of_atoms": 0.364, "formation_energy_eV_per_atom": -1.018, "structure_is_by_analogy": true}, {"formula": "La3Ir4Si4", "space_group": "Immm", "share_of_atoms": 0.2, "formation_energy_eV_per_atom": -1.079, "structure_is_from": "OQMD"}], "energy_above_that_mixture_meV_per_atom": -65}, "measured": ["The measured superconducting critical temperature is 1.24 K, by heat capacity, on a polycrystal (Vališka et al., arXiv:1205.6667, 2012).", "Another published value of the superconducting critical temperature is 1.56 K (quoted by Vališka et al., arXiv:1205.6667, 2012).", "The measured Sommerfeld coefficient is 8.1 mJ/K² per mole of formula units, from the heat capacity, on a polycrystal (Vališka et al., arXiv:1205.6667, 2012).", "Measured: Sommerfeld coefficient 1.62 mJ/(K² mol of atoms) (from the heat capacity, on a polycrystal).", "Measured on LaSi2Ir2 (I4/mmm): volume 17.18 Å³/atom (diffraction)."], "structure": {"origin_choice": 2, "cell": {"a": 4.202, "c": 9.97}, "sites": [["La", "2c", 0.25, 0.25, 0.2565], ["Ir", "2a", 0.75, 0.25, 0], ["Ir", "2c", 0.25, 0.25, 0.6263], ["Si", "2b", 0.75, 0.25, 0.5], ["Si", "2c", 0.25, 0.25, 0.873]], "relaxed_in": "r²SCAN", "before_relaxation": {"source": "a calculated one from the Materials Project", "space_group": "P4/nmm", "origin_choice": 2, "cell": {"a": 4.208, "c": 9.957}, "sites": [["La", "2c", 0.25, 0.25, 0.2564], ["Ir", "2a", 0.75, 0.25, 0], ["Ir", "2c", 0.25, 0.25, 0.6263], ["Si", "2b", 0.75, 0.25, 0.5], ["Si", "2c", 0.25, 0.25, 0.8725]]}}, "notes_on_the_results": {"notes": ["The crystal lies 22 meV per atom above another structure of this formula, a measured one (COD 1539359) in space group I4/mmm. That structure has a formation energy of −1.125 eV per atom and 17.7 Å³ per atom, and is listed with 5 atoms in its primitive cell. On its own mesh of k-points, that structure's gap is zero in r²SCAN.", "The relaxed crystal is itself among the listed phases, one from the Materials Project, and the Materials Project or the COD lists a sample in its space group.", "No lower state came from starting with parallel or opposed spins."]}, "run_times": {"relaxation_and_ground_state": ["r²SCAN single point, 10 runs: from 6 s (10 atoms, 196 k-points, light settings) to 32 s (20 atoms, 98 k-points, spin-polarised, light settings) on 4 vCPUs, summing to 2.8 min.", "r²SCAN single point, 2 runs (20 atoms, 108 k-points, spin-polarised, light settings): 14 to 16 s each on 16 vCPUs (AMD EPYC).", "r²SCAN relaxation, 2 runs (10 atoms): 9 s (486 k-points, 5 steps) and 10 s (256 k-points, 6 steps) on 16 vCPUs (AMD EPYC).", "r²SCAN single point with band energies (10 atoms, 256 k-points, bands at 126 k-points): 8 s on 16 vCPUs (AMD EPYC).", "r²SCAN single point with density of states (10 atoms, 147 k-points, 1,176-point k-mesh for the density of states): 17 s on 4 vCPUs (AMD EPYC).", "r²SCAN+SOC single point with density of states (10 atoms, 147 k-points, 1,176-point k-mesh for the density of states): 13 s on 16 vCPUs (AMD EPYC).", "Together these used 31 vCPU-minutes."]}}